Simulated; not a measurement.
{"formula": "VCl2", "space_group": "P-3m1", "property": "relaxed structure and ground state", "method": {"name": "r²SCAN+D3", "program": "dft", "in_general": "The crystal is relaxed with density functional theory in a plane-wave PAW code, using r²SCAN+D3, with spin. That is r²SCAN, a meta-GGA functional, with the D3(BJ) correction for dispersion forces. DFT starts from a learned potential's guess (PET-MAD or PET-OMat) where that lies near the starting structure, and from the starting structure too where the guess goes far. A few collinear magnetic orders are tried wherever a moment survives, and the relaxation keeps the starting symmetry unless such an order lowers it. All this is at 0 K, for perfectly ordered crystals, without zero-point energy, spin–orbit coupling or a Hubbard U. D3 adds an attraction between pairs of atoms, whose strength goes by their elements and their numbers of neighbours. It is used with Becke–Johnson damping and without its three-body term. D4 has one, but its pair terms differ too, since they depend on charges and have other fitted numbers. In the binding between layers, chains or molecules, that difference outweighed the triples in about half of 38 crystals that we compared. For some elements the pairs' strength can change abruptly with the number of neighbours, which put steps of up to 75 meV per atom in the energies of their measured crystals as we scaled the cells. Such steps turned up with Cr, Mn, Fe, Co, Ni, Ge, Mo, Tc, Ru, Pd, In, Sn, W, Re, Tl and Pb, though seldom with some of them."}, "caution": "Some of these results are doubtful; see the notes after them.", "values": {"volume_Å3_per_atom": 21.1, "density_g_per_cm3": 3.2, "formation_energy_eV_per_atom": -1.733, "band_gap_eV": 2.52, "least_direct_gap_eV": 2.52, "magnetic_order": "antiferromagnetic", "net_spin_moment_μB_per_formula_unit": 0.0, "largest_atomic_spin_moment_μB": 2.42}, "structure": {"cell": {"a": 3.544, "c": 5.818}, "sites": [["V", "1a", 0, 0, 0], ["Cl", "2d", "1/3", "2/3", 0.2392]], "relaxed_in": "r²SCAN+D3", "starting_structure": "a calculated one from the Materials Project", "before_relaxation": {"space_group": "P-3m1", "cell": {"a": 3.639, "c": 6.091}, "sites": [["V", "1a", 0, 0, 0], ["Cl", "2d", "1/3", "2/3", 0.2217]]}}, "measured": ["Measured at an unlisted temperature: a = 3.600 Å and c = 5.830 Å (Acta Chemica Scandinavica 13, 2146, 1959; COD 1528165). The relaxed volume is 3.3% smaller. Only the cell is compared, since that entry's coordinates are uncertain."], "notes_on_the_results": {"notes": ["Relaxed VCl₂: space group P-3m1, 3 atoms in the primitive cell, 21.10 Å³ per atom, 3.20 g/cm³", "Neighbours: V has 6 Cl at 2.47 Å [VCl₆ octahedron]. Cl has 3 V at 2.47 Å. The shortest V–V distance is 3.54 Å.", "The strongest bonds, judged by their lengths, form layers, and the shortest contact between those is Cl–Cl at 3.66 Å.", "Formation energy: −1.733 eV per atom, from bcc V (space group Im-3m) and Cl₂ molecules.", "Magnetism: antiferromagnetic, with no net moment. Spins are opposed in 2/3 of the V–V pairs at 3.54 Å. The moments within atomic spheres, whose radii are about 0.4 of each atom's shortest bond and so grow with it, are V ±2.42 μB.", "This is the lowest state found from nine collinear starts. On the structure relaxed from parallel spins, rougher runs with fewer k-points give the states these energies in meV per V, by the share of V–V pairs that are opposed: this order (2/3 at 3.62 Å, all at 5.70 Å and 1/3 at 6.27 Å), −35; 2/3 at 3.62 Å, half at 5.70 Å and 1/3 at 6.27 Å, −35; 2/3 at 3.62 Å, none at 5.70 Å and 1/3 at 6.27 Å, −35; 2/3 at 3.62 Å, all at 5.70 Å and 2/3 at 6.27 Å, −35; parallel, 0. With each relaxed and with the full k-points, this state lies 55 meV per V below parallel spins. The list leaves out further states, from −34 up.", "By our own fit to the orders' energies, the V–V pairs at 3.62 Å favour opposed spins, yet this order has 1/3 of them parallel. So a non-collinear order, which this search leaves out, is likely to be lower on the undistorted crystal, although this order's distortion can make up for that.", "This order strains the crystal by up to 0.9% and shifts atoms by up to 0.05 Å, which is averaged out in the structure above.", "Band gap (r²SCAN+D3): 2.52 eV, direct. That is in the zone of the magnetic cell, which is 4 times as large as the crystal's primitive cell and folds its bands."]}, "run_times": {"this_calculation": ["r²SCAN+D3 single point, 12 runs: from 5 s (3 atoms, 196 k-points, spin-polarised) to 18 s (12 atoms, 48 k-points, spin-polarised, light settings) on 4 vCPUs (Intel Xeon), summing to 1.8 min.", "r²SCAN+D3 relaxation, 4 runs (spin-polarised): from 5 s (3 atoms, 196 k-points, 2 steps) to 18 s (6 atoms, 64 k-points, 8 steps) on 4 vCPUs (Intel Xeon), summing to 41 s.", "r²SCAN+D3 relaxation, 3 runs (spin-polarised): from 6 s (6 atoms, 576 k-points, 2 steps) to 13 s (12 atoms, 288 k-points, 2 steps) on 16 vCPUs, summing to 27 s.", "r²SCAN+D3 single point with band energies, 3 runs (12 atoms, 288 k-points, spin-polarised): from 12 s (bands at 66 k-points) to 17 s (bands at 84 k-points) on 16 vCPUs, summing to 41 s.", "s-dftd3, D3 dispersion energies at several volumes (3 atoms): 2 s on 4 vCPUs (AMD EPYC).", "Together these used 28 vCPU-minutes."]}}